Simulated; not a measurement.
{"formula": "SrCaMnNbO6", "space_group": "I-4m2", "property": "altermagnetism and spin splitting", "method": {"name": "r²SCAN+U (U = 1.7 eV on Mn)", "program": "dft", "known_error": "Its classing of a given order agreed with a second analysis for all 137 antiferromagnets in our tests, so it is as sure as the calculated order and structure."}, "notes": ["These values belong to the calculated collinear order, which may well not be the real one, and another order would have others.", "The remaining notes are on the crystal's structure and ground state.", "In our tests on oxides, the gap in r²SCAN with a U missed measured ones by 0.5 eV on average, and was about as often too wide as too narrow.", "r²SCAN+U can choose the wrong magnetic order, or give one to a crystal that really has none.", "With a U, an order of the d orbitals can distort a crystal far more than it really does."], "structure": {"cell": {"a": 5.473, "c": 8.236}, "sites": [["Sr", "2a", 0, 0, 0], ["Ca", "2b", 0, 0, 0.5], ["Mn", "2c", 0, 0.5, 0.25], ["Nb", "2d", 0, 0.5, 0.75], ["O", "4f", 0, 0.5, 0.512], ["O", "8h", 0.2457, 0.7457, 0.25]], "relaxed_in": "r²SCAN+U (U = 1.7 eV on Mn)", "starting_structure": "a calculated one from the Materials Project"}, "values": {"is_altermagnet": false, "largest_spin_moment_within_a_sphere_μB": 3.26}, "ground_state": {"method": "r²SCAN+U", "program": "dft", "energy_above_hull_meV_per_atom": 60, "magnetic_order": "antiferromagnetic"}, "notes_on_the_results": {"notes": ["In the calculated order, spins are opposed in all of the Mn–Mn pairs at 5.47 Å and in half at 5.65 Å. The real crystal's pattern can be another.", "It isn't an altermagnet, since a translation takes one spin's atoms to the other's, which makes the two spins' bands the same at every k-point. None of the orders that were searched is one.", "The remaining notes are on the crystal's structure and ground state.", "The crystal's relaxation began in space group F-43m with 10 atoms in the primitive cell, and didn't keep that symmetry.", "Another structure of this formula, one from the Materials Project in space group Cm, lies 41 meV per atom below the crystal."]}}